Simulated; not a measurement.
{"material": "P-3m1 Sb₂Te(0001) on Fm-3m ErSb(100)", "family": "joints between two conductors", "design": {"substrate": "ErSb", "film": "Sb2Te", "fit": 1}, "method": "One abrupt interface between two stoichiometric slabs in vacuum, at 0 K, with the film strained to the substrate. Indices are on the axes of each space group's standard setting. Each crystal was relaxed beforehand in r²SCAN+rVV10 in VASP. The learned potential PET-MAD ranked its faces and endings, and with D3 chose the arrangement, and but for magnetic metals and some other magnets set the film's thinning and inner displacements and each slab's far face, which DFT holds as they are. r²SCAN+rVV10 in our DFT code (PAW, 480 eV, dipole correction) relaxed up to 6 Å on each side of the interface, and the same atoms of each slab alone, for up to three pairs of endings. The values are those of the pair with the highest work of separation less the cost of its two cuts, which is the potential's less what the bare slabs gain in DFT.", "check_against_measurements": {"summary": "The works were compared with published values for 30 pairs. The 6 pairs of solid elements, whose values rest on estimated surface energies, were 0.27 J/m² off (root mean square), but the 24 of a metal on a carbide, nitride or boride, mostly measured as liquid drops and then raised by 28% (the median by which the solid metals' calculated surface energies exceed their liquids' measured surface tensions), were 1.3 J/m² too high on average, and their differences hardly beat predicting none (1.15 against 1.26 J/m²). The work functions of 41 faces, nearly all of elements, were 0.31 eV off, and 0.11 eV too low on average. Works between other compounds, and the distance, are unchecked. About a fifth of the library was added after this comparison: most of its magnets, ordered alloys and semimetals, every crystal of over 24 atoms, and those with Pr, Nd or a noble gas.", "properties": {"work of separation": {"bar": "missed, with an error in a change of 1.18 J/m², against a bar of 0.45 and 1.44 for predicting no change", "least_change_taken_as_resolved": "1.45 J/m²"}, "contact potential": {"bar": "missed, with an error in a change of 0.41 eV, against a bar of 0.30 and 0.82 for predicting no change", "least_change_taken_as_resolved": "0.45 eV"}}}, "known_limit": "Where our DFT code holds a lanthanide's 4f shell in the core, it uses pslibrary's PAW files with an added f projector. That projector was set by agreement with VASP, so a repeat in VASP isn't wholly independent.", "warnings": ["The 4f electrons of Er are held in the core, as for a trivalent atom, by pslibrary's PAW files with an added f projector that was set by agreement with VASP.", "Nothing tests how far the two crystals would react in time, or whether this interface could be grown. Other faces, endings or oxygen contents can give very different values."], "caution": "Some of these results are doubtful; see the notes after them.", "substrate": {"formula": "ErSb", "space_group": "Fm-3m", "lattice_lengths_A": [6.12, 6.12, 6.12], "face": "(100)", "cells_in_the_ending": 1, "outer_planes_before_relaxing": "ErSb, ErSb at 3.1 Å", "on_the_relaxed_bare_face": "each element's outermost atom lies at a depth of 0.0 Å for Sb and 0.3 Å for Er", "bare_work_function_eV": 4.13}, "film": {"formula": "Sb2Te", "space_group": "P-3m1", "lattice_lengths_A": [4.316, 4.316, 17.768], "face": "(0001)", "cells_in_the_ending": 1, "outer_planes_before_relaxing": "Sb, Sb at 1.5 Å", "on_the_relaxed_bare_face": "each element's outermost atom lies at a depth of 0.0 Å for Sb and 8.2 Å for Te", "note": "The lattice lengths are the unstrained crystal's, and the bare levels the strained film's.", "bare_work_function_eV": 4.19}, "fit": "6 cells of Sb₂Te(0001) on 5 of ErSb(100), with [11-20] along [011], in 93.6 Å² and 94 atoms; the film is strained by +0.3% and −3.5% in the plane and +2.8% along its normal", "values": {"work_of_separation_J_per_m2": 0.5, "shortest_distance_across_A": 3.21, "contact_potential_eV": 0.06}, "standard_errors": {}, "definitions": {"work_of_separation_J_per_m2": "The energy to part the interface into two relaxed slabs, with the film still strained.", "shortest_distance_across_A": "The shortest distance between an atom of the substrate and one of the film.", "contact_potential_eV": "The film's work function less the substrate's, on the bare faces that join."}, "search": ["the learned potential PET-MAD, with D3's dispersion, relaxed 32 placings of 2 pairs of endings, and has a work of separation of 0.60 J/m² for this one", "ErSb ends, before relaxing and in one cell of its face, in ErSb, ErSb at 3.1 Å", "Sb₂Te ends, before relaxing and in one cell of its face, in Sb, Sb at 1.5 Å", "the potential has no spin, and was given Y in place of Er"], "other_endings": ["in the same DFT with Sb₂Te ending in Te, Sb at 1.7 Å, which ranks 0.05 J/m² behind: contact potential +0.12 eV and work of separation 0.44 J/m², with a bare work function of 4.25 eV for Sb₂Te and Te–Er nearest across (its joined cell's furthest atom, of Te, moved 0.30 Å)"], "bonding": "shortest distance across 3.21 Å (Sb–Er, the film's atom first); contacts within 1.17 times their covalent radii and 0.7 Å of both atoms' shortest: Sb–Er 5.3 per nm² at 3.21–3.51 Å", "structure": {"cell_A": [[4.327, 0.0, 0.0], [0.0, 21.636, 0.0], [0.0, 0.0, 40.96]], "symbols": "Er Sb Er Sb Er Sb Er Sb Er Sb Er Sb Er Sb Er Sb Er Sb Er Sb Er Sb Er Sb Er Sb Er Sb Er Sb Er Sb Er Sb Er Sb Er Sb Er Sb Te Sb Te Sb Te Sb Sb Sb Sb Te Sb Te Sb Te Sb Sb Sb Sb Te Sb Te Sb Te Sb Sb Sb Sb Te Sb Te Sb Te Sb Sb Sb Sb Te Sb Te Sb Te Sb Sb Sb Sb Te Sb Te Sb Te Sb Sb Sb Sb", "substrate_atoms": 40, "positions_from_the_learned_potential_A": [[2.16, 2.17, 6.77], [4.32, 0.01, 6.5], [4.33, 0.01, 9.68], [2.16, 2.17, 9.76], [2.17, 2.16, 12.84], [4.32, 21.63, 12.76], [4.31, 21.59, 15.82], [2.19, 2.1, 15.93], [2.16, 6.5, 6.77], [4.32, 4.34, 6.5], [4.33, 4.33, 9.68], [2.16, 6.5, 9.76], [2.16, 6.5, 12.84], [4.33, 4.33, 12.8], [0.01, 4.28, 15.88], [2.11, 6.47, 15.95], [2.16, 10.83, 6.77], [4.32, 8.66, 6.5], [4.33, 8.66, 9.68], [2.16, 10.83, 9.76], [2.17, 10.82, 12.86], [4.33, 8.66, 12.84], [0.02, 8.68, 15.95], [2.21, 10.87, 15.98], [2.16, 15.15, 6.77], [4.32, 12.99, 6.5], [4.33, 12.99, 9.68], [2.16, 15.15, 9.76], [2.16, 15.15, 12.83], [4.32, 12.99, 12.78], [4.31, 13.03, 15.85], [2.12, 15.19, 15.93], [2.16, 19.48, 6.77], [4.32, 17.32, 6.5], [4.33, 17.32, 9.68], [2.16, 19.48, 9.76], [2.16, 19.47, 12.84], [4.32, 17.31, 12.74], [4.32, 17.32, 15.79], [2.15, 19.45, 15.93], [0.98, 15.26, 34.46], [3.14, 16.43, 32.75], [0.97, 17.59, 30.76], [0.97, 15.13, 28.8], [3.14, 16.32, 27.08], [0.97, 17.57, 24.41], [0.96, 15.12, 22.84], [3.13, 16.21, 20.38], [0.93, 17.46, 18.88], [3.14, 11.65, 34.46], [0.98, 12.82, 32.75], [3.14, 13.98, 30.76], [3.14, 11.53, 28.8], [0.97, 12.71, 27.08], [3.14, 13.96, 24.41], [3.15, 11.52, 22.85], [1.03, 12.55, 20.43], [3.22, 13.72, 18.87], [0.98, 8.04, 34.46], [3.14, 9.22, 32.75], [0.97, 10.38, 30.76], [0.97, 7.92, 28.8], [3.14, 9.1, 27.08], [0.97, 10.36, 24.41], [0.96, 7.92, 22.89], [3.05, 9.05, 20.67], [0.85, 10.02, 19.0], [3.14, 4.44, 34.46], [0.98, 5.61, 32.75], [3.14, 6.77, 30.76], [3.14, 4.31, 28.8], [0.97, 5.5, 27.08], [3.14, 6.75, 24.41], [3.14, 4.32, 22.87], [1.04, 5.52, 20.68], [3.24, 6.65, 19.1], [0.98, 0.83, 34.46], [3.14, 2.0, 32.75], [0.97, 3.16, 30.76], [0.97, 0.71, 28.8], [3.14, 1.89, 27.08], [0.97, 3.14, 24.41], [0.96, 0.72, 22.84], [3.1, 1.97, 20.48], [0.88, 3.22, 18.96], [3.14, 18.86, 34.46], [0.98, 20.03, 32.75], [3.14, 21.19, 30.76], [3.14, 18.74, 28.8], [0.97, 19.92, 27.08], [3.14, 21.17, 24.41], [3.15, 18.74, 22.83], [1.01, 19.93, 20.4], [3.22, 21.2, 18.89]], "relaxed_positions_A": [[2.16, 2.17, 6.77], [4.32, 0.01, 6.5], [4.33, 0.01, 9.68], [2.16, 2.17, 9.76], [2.16, 2.17, 12.81], [4.32, 21.64, 12.73], [4.3, 21.61, 15.74], [2.18, 2.12, 15.9], [2.16, 6.5, 6.77], [4.32, 4.34, 6.5], [4.33, 4.33, 9.68], [2.16, 6.5, 9.76], [2.16, 6.5, 12.82], [4.32, 4.33, 12.77], [0.02, 4.3, 15.8], [2.13, 6.49, 15.92], [2.16, 10.83, 6.77], [4.32, 8.66, 6.5], [4.33, 8.66, 9.68], [2.16, 10.83, 9.76], [2.16, 10.83, 12.82], [4.33, 8.67, 12.79], [0.02, 8.7, 15.85], [2.2, 10.89, 15.93], [2.16, 15.15, 6.77], [4.32, 12.99, 6.5], [4.33, 12.99, 9.68], [2.16, 15.15, 9.76], [2.15, 15.16, 12.8], [4.32, 13.0, 12.74], [4.29, 13.06, 15.76], [2.12, 15.21, 15.88], [2.16, 19.48, 6.77], [4.32, 17.32, 6.5], [4.33, 17.32, 9.68], [2.16, 19.48, 9.76], [2.16, 19.48, 12.8], [4.32, 17.32, 12.72], [4.32, 17.34, 15.71], [2.14, 19.47, 15.88], [0.99, 15.23, 34.52], [3.15, 16.41, 32.82], [0.99, 17.57, 30.82], [0.99, 15.11, 28.86], [3.15, 16.29, 27.14], [0.99, 17.54, 24.47], [0.98, 15.11, 22.91], [3.1, 16.18, 20.3], [0.93, 17.44, 18.78], [3.15, 11.63, 34.52], [0.99, 12.8, 32.82], [3.15, 13.96, 30.82], [3.15, 11.5, 28.86], [0.99, 12.69, 27.14], [3.15, 13.94, 24.47], [3.16, 11.5, 22.91], [1.08, 12.54, 20.37], [3.26, 13.7, 18.79], [0.99, 8.02, 34.52], [3.15, 9.19, 32.82], [0.99, 10.35, 30.82], [0.99, 7.9, 28.86], [3.15, 9.08, 27.14], [0.99, 10.33, 24.47], [0.98, 7.9, 22.93], [3.04, 9.06, 20.69], [0.87, 10.02, 18.98], [3.15, 4.41, 34.52], [0.99, 5.59, 32.82], [3.15, 6.75, 30.82], [3.15, 4.29, 28.86], [0.99, 5.48, 27.14], [3.15, 6.73, 24.47], [3.15, 4.3, 22.92], [1.07, 5.5, 20.7], [3.25, 6.66, 19.15], [0.99, 0.81, 34.52], [3.15, 1.98, 32.82], [0.99, 3.14, 30.82], [0.99, 0.69, 28.86], [3.15, 1.87, 27.14], [0.99, 3.12, 24.47], [0.98, 0.7, 22.91], [3.04, 1.95, 20.4], [0.84, 3.24, 18.93], [3.15, 18.84, 34.52], [0.99, 20.01, 32.82], [3.15, 21.17, 30.82], [3.15, 18.72, 28.86], [0.99, 19.9, 27.14], [3.15, 21.15, 24.47], [3.16, 18.72, 22.9], [1.08, 19.91, 20.31], [3.27, 21.18, 18.8]], "largest_force_eV_per_A": 0.02}, "notes_on_the_results": {"warnings": ["ErSb has few states at its Fermi level, which its faces, strain or doping can therefore move, and it's calculated without spin–orbit coupling.", "Sb₂Te has few states at its Fermi level, which its faces, strain or doping can therefore move, and it's calculated without spin–orbit coupling."]}, "run_times": ["structure search with the learned potential PET-MAD and D3 (94 atoms): 107 s on 16 vCPUs (AMD EPYC).", "r²SCAN+rVV10 relaxation of a slab in our DFT code, 5 runs (40 to 94 atoms): 45 to 902 s each on 16 vCPUs (Intel Xeon).", "r²SCAN+rVV10 single point of a slab in our DFT code, 2 runs (94 atoms): 353 to 412 s each on 60 vCPUs (AMD EPYC).", "r²SCAN+rVV10 single point of a slab in our DFT code, 3 runs (40 to 54 atoms): 112 to 428 s each on 16 vCPUs (Intel Xeon)."]}